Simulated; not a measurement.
{"formula": "Sr3CaMg4", "space_group": "P4/mmm", "property": "plasma frequency and Fermi velocity", "method": {"name": "r²SCAN", "program": "The DFT code and BoltzTraP2 26.3.1", "known_error": "In our tests on 28 metals, its plasma frequencies missed the measured ones by 13% in the median and were mostly too high, most of all in the magnets Fe and FeSn, at 1.7 and 2.6 times the measured."}, "notes": ["BoltzTraP2 interpolated the bands from 1224 irreducible k-points. The sums over the Fermi surface are at 300 K, without spin–orbit coupling. The plasma frequency is Drude's, unscreened. All electrons are taken to have one mean free path λ, which isn't calculated. Correlations that make electrons heavier are left out."], "values": {"plasma_frequency_eV": 4.49, "rms_fermi_velocity_1e5_m_per_s": 5.67, "resistivity_times_mean_free_path_1e-16_ohm_m2": 15.1, "lowest_plasma_frequency_eV": 4.39, "highest_plasma_frequency_eV": 4.55, "resistivity_times_mean_free_path_along_best_axis_1e-16_ohm_m2": 14.9, "resistivity_times_mean_free_path_along_worst_axis_1e-16_ohm_m2": 15.5}, "structure": {"cell": {"a": 4.125, "c": 16.708}, "sites": [["Sr", "1a", 0, 0, 0], ["Sr", "2g", 0, 0, 0.2578], ["Ca", "1b", 0, 0, 0.5], ["Mg", "2h", 0.5, 0.5, 0.1287], ["Mg", "2h", 0.5, 0.5, 0.39]], "relaxed_in": "r²SCAN", "starting_structure": "a calculated one from the Alexandria database"}, "ground_state": {"method": "r²SCAN", "program": "dft", "energy_above_hull_meV_per_atom": 38, "magnetic_order": "none"}, "notes_on_the_results": {"notes": ["The plasma frequency is 4.55 eV in the ab plane and 4.39 along c, with a root mean square of 4.49. On their own k-mesh, these sums have 0.86 states per eV and atom at the Fermi level.", "The resistivity times λ is 14.9 × 10⁻¹⁶ Ω m² in the ab plane and 15.5 along c, with a harmonic mean of 15.1."]}, "run_times": {"this_property": ["r²SCAN single point with band energies (8 atoms, 196 k-points, bands at 40 k-points): 17 s on 4 vCPUs (AMD EPYC).", "r²SCAN single point with band energies, 8 runs (8 atoms, 196 k-points): from 8 s (bands at 198 k-points) to 28 s (bands at 1,224 k-points) on 16 vCPUs (AMD EPYC), summing to 1.9 min.", "BoltzTraP2, band interpolation and Boltzmann transport, 5 runs (8 atoms, 8 bands): from 8 s (40 irreducible k-points) to 19 s (1,224 irreducible k-points) on 4 vCPUs (AMD EPYC), summing to 59 s.", "Together these used 35 vCPU-minutes."]}}